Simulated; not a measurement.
{"formula": "CrH", "space_group": "P6_3/mmc", "property": "relaxed structure and ground state", "method": {"name": "vdW-DF2", "program": "VASP 6.6.1", "in_general": "The crystal is relaxed with density functional theory in VASP, a plane-wave PAW code, using vdW-DF2, a nonlocal van der Waals functional, with spin. DFT starts from a learned potential's guess (PET-MAD or PET-OMat) where that lies near the starting structure, and from the starting structure too where the guess goes far. A few collinear magnetic orders are tried wherever a moment survives, and the relaxation keeps the starting symmetry unless such an order lowers it. All this is at 0 K, for perfectly ordered crystals, without zero-point energy, spin–orbit coupling or a Hubbard U. VASP gives the energies, forces and stresses, and our own optimiser moves the atoms and the cell, with the stress corrected for the finite cutoff."}, "structure": {"cell": {"a": 2.722, "c": 4.435}, "sites": [["Cr", "2c", "1/3", "2/3", 0.25], ["H", "2a", 0, 0, 0]], "relaxed_in": "vdW-DF2", "starting_structure": "a calculated one from the Alexandria database", "before_relaxation": {"space_group": "P6_3/mmc", "cell": {"a": 2.67, "c": 4.35}, "sites": [["Cr", "2c", "1/3", "2/3", 0.25], ["H", "2a", 0, 0, 0]]}}, "values": {"volume_Å3_per_atom": 7.12, "density_g_per_cm3": 6.18, "formation_energy_eV_per_atom": 0.172, "band_gap_eV": 0.0, "magnetic_order": "none"}, "notes_on_the_results": {"notes": ["Relaxed CrH: space group P6_3/mmc, 4 atoms in the primitive cell, 7.12 Å³ per atom, 6.18 g/cm³", "Neighbours: Cr has 6 H at 1.92 Å and 12 Cr at 2.72 Å [CrH₆ trigonal prism]. H has 6 Cr at 1.92 Å.", "Formation energy: 0.172 eV per atom, from antiferromagnetic bcc Cr (space group Im-3m) and H₂ molecules.", "Magnetism: no moments. No lower state came from starting with parallel or opposed spins.", "Band gap (vdW-DF2): none, so it is a metal. The density of states at the Fermi level, averaged over about 0.1 eV, is 0.61 per eV per atom."]}, "run_times": {"this_calculation": ["VASP, vdW-DF2 single point, 18 runs (light settings): from 14 s (4 atoms, 1,008 k-points, spin-polarised) to 2.9 min (8 atoms, 576 k-points, spin-polarised) on 16 vCPUs, summing to 16 min.", "VASP, vdW-DF2 single point, 3 runs (16 atoms, 252 k-points, spin-polarised, light settings): 96 s to 3.0 min each on 32 vCPUs, summing to 6.6 min.", "The learned potential PET-OMat, finite-difference Hessian to precondition DFT's relaxation, 2 runs (4 atoms): 6 to 9 s each on 4 vCPUs (Intel Xeon).", "VASP, vdW-DF2 relaxation, 2 runs (4 atoms, 4 steps): 40 s (847 k-points) and 84 s (4,800 k-points) on 16 vCPUs (AMD EPYC).", "VASP, vdW-DF2 single point with band energies (4 atoms, 1,764 k-points, bands at 300 k-points): 39 s on 16 vCPUs (AMD EPYC).", "Together these used 8.6 vCPU-hours."]}}